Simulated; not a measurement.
{"formula": "Ni2GaP", "space_group": "P2_1/c", "property": "Bader charges", "method": {"name": "r²SCAN, with Bader's analysis of the density", "program": "our DFT code", "known_error": "In our tests on over 100 crystals, our DFT code's and VASP's mean charges of an element differed by 0.01 e in the median, and by about 0.3 e at most, in perchlorates, where our DFT code's match a calculation with all the electrons."}, "notes": ["Sites are numbered by element in the order of the structure's list, and are given only where an element's atoms differ by 0.05 e or more.", "A Bader charge is not an oxidation state: in a salt it's usually smaller, and in an alloy it also counts how the atoms share the space.", "Our own script averages the atoms' charges, and gives any maximum of the density on a bond between two like atoms of a non-metal or metalloid to those atoms.", "Electrons between the atoms, as in an electride, count as an atom's unless the density has a maximum there."], "structure": {"cell": {"a": 6.822, "b": 5.624, "c": 5.176, "beta": 90.39}, "sites": [["Ni", "4e", 0.0954, 0.1985, 0.4954], ["Ni", "4e", 0.3391, 0.6929, 0.0076], ["Ga", "4e", 0.3837, 0.1101, 0.1958], ["P", "4e", 0.1302, 0.5653, 0.3122]], "relaxed_in": "r²SCAN", "starting_structure": "a calculated one from the Alexandria database"}, "values": {"mean_charges_e": {"Ni": -0.05, "Ga": 0.42, "P": -0.32}, "charges_of_unlike_sites_e": {"Ni1": 0.05, "Ni2": -0.15}, "mean_basin_volumes_Å3": {"Ni": 11.2, "Ga": 13.2, "P": 14.0}}, "ground_state": {"method": "r²SCAN", "program": "our DFT code", "energy_above_hull_meV_per_atom": 17, "magnetic_order": "none"}, "run_times": {"this_property": ["Our DFT code, r²SCAN single point with Bader charges (16 atoms, 420 k-points): 36 s on 16 vCPUs (AMD EPYC)."]}}